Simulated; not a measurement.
{"formula": "Rb2AgI3", "space_group": "Pnma", "property": "band gap under pressure", "method": {"name": "r²SCAN+rVV10, from cells of slightly less and more volume with the shape and atoms relaxed, at 0 K", "program": "dft", "known_error": "In our tests of r²SCAN on nine mostly stiff crystals without moments, the gap's dE/d ln V was on average 1.0 eV from the measured one and its dE/dP 7 meV per GPa, though a soft crystal's error per GPa can be many times that."}, "notes": ["The slopes leave out spin–orbit coupling, which can change them.", "The remaining notes are on the crystal's structure and ground state.", "r²SCAN+rVV10 puts Cu's and Ag's filled d levels too high, so such a compound's gap is typically 1 to 2 eV too narrow, and can close.", "With spin–orbit coupling a gap in r²SCAN+rVV10 is usually too narrow, so it needn't be nearer the real one than the gap without."], "caution": "The crystal's structure or ground state is in some doubt; see the notes after the results.", "structure": {"cell": {"a": 10.134, "b": 4.869, "c": 19.846}, "sites": [["Rb", "4c", 0.0755, 0.25, 0.2104], ["Rb", "4c", 0.2541, 0.25, 0.9585], ["Ag", "4c", 0.1362, 0.25, 0.6365], ["I", "4c", 0.1925, 0.25, 0.7771], ["I", "4c", 0.3847, 0.25, 0.5706], ["I", "4c", 0.498, 0.25, 0.1016]], "relaxed_in": "r²SCAN+rVV10", "starting_structure": "a measured one from the Crystallography Open Database"}, "values": {"gap_slope_with_pressure_meV_per_GPa": 76.9, "gap_slope_with_log_volume_eV": -1.15, "least_direct_gap_slope_with_log_volume_eV": -1.04, "hydrostatic_bulk_modulus_GPa": 15.0}, "ground_state": {"method": "r²SCAN+rVV10", "program": "dft", "energy_above_hull_meV_per_atom": 0, "band_gap_eV": 3.11, "band_gap_with_spin_orbit_eV": 2.89, "magnetic_order": "none"}, "notes_on_the_results": {"notes": ["With 2% less and more volume (steps of 0.02 in ln V), and the shape and atoms relaxed, the pressure changes by +0.32 and −0.28 GPa, which is a bulk modulus of 15.0 GPa. Each 1% of volume changes a by 0.39%, b by 0.29% and c by 0.33%.", "The r²SCAN+rVV10 gap changes by +24 meV when squeezed and by −22 meV when stretched, so dE/d ln V is −1.15 eV and dE/dP is 76.9 meV per GPa.", "The least direct gap changes by +19 meV when squeezed and by −23 meV when stretched, so its dE/d ln V is −1.04 eV and its dE/dP is 69.3 meV per GPa.", "The remaining notes are on the crystal's structure and ground state.", "The ground state's band edges weren't searched for again with spin–orbit coupling, so its gap with that may be too wide."]}, "run_times": {"this_property": ["r²SCAN+rVV10 relaxation in a fixed cell, 6 runs (24 atoms, 42 k-points): from 13 s (1 step) to 72 s (4 steps) on 16 vCPUs, summing to 4.2 min.", "r²SCAN+rVV10 single point with band energies, 3 runs (24 atoms, 12 k-points, bands at 26 k-points): 17 to 46 s each on 16 vCPUs, summing to 83 s.", "Together these used 90 vCPU-minutes."]}}